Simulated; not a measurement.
{"formula": "VFeRhPd", "space_group": "P4mm", "property": "magnetocrystalline anisotropy and orbital moments", "method": {"name": "r²SCAN with spin–orbit coupling, in the projected form, by second variation, summed by tetrahedra", "program": "dft", "known_error": "On 20 ferromagnetic metals in our tests, given their measured structures and orders, it had the measured easy direction for 16 and the anisotropy constant within a factor of two for 10, but another order can reverse its sign. r²SCAN has no unique form for spins that can tilt. On 60 random magnets with small cells, in the DFT code but with smearing, older PAW data and coarser k-meshes, the spin–orbit part in its multicollinear form, which we trust less, differed from the projected form's by a median of 21%, and had the other sign for 6. In the projected form, second variation came within 10% of self-consistent runs for 56 of the 58 of those that had both."}, "notes": ["These values belong to the calculated collinear order, which may well not be the real one, and another order would have others.", "In the calculated order, spins are opposed in all of the Fe–Fe pairs at 2.75 Å and in all of the V–V pairs at 2.75 Å. The real crystal's pattern can be another.", "The anisotropy is for 0 K, and includes the dipolar energy. We haven't tested the orbital moments against measurements.", "The remaining notes are on the crystal's structure and ground state.", "r²SCAN puts the magnetic metals Cr, Fe and Co too low in energy beside many of their compounds, so one that has been made can seem unstable, most of all where that element is among its competing phases.", "r²SCAN can give a metal moments that are too large, or that the real one lacks, and can choose the wrong order."], "caution": "Some of these results are doubtful; see the notes after them.", "structure": {"cell": {"a": 2.746, "c": 7.273}, "sites": [["V", "1a", 0, 0, 0], ["Fe", "1a", 0, 0, 0.4818], ["Rh", "1b", 0.5, 0.5, 0.2484], ["Pd", "1b", 0.5, 0.5, 0.734]], "relaxed_in": "r²SCAN", "starting_structure": "a calculated one from the Alexandria database"}, "values": {"anisotropy_constant_MJ_per_m3": 0.13, "anisotropy_energy_meV_per_magnetic_atom": 0.023, "easy_axis": "c", "direction_is_clear_of_the_k_point_error": true, "orbital_moments_μB": {"spins along c": {"V": -0.008, "Fe": 0.061}, "spins along a": {"V": 0.001, "Fe": 0.059}}}, "ground_state": {"method": "r²SCAN", "program": "dft", "energy_above_hull_meV_per_atom": 84, "magnetic_order": "antiferromagnetic", "kind_of_order_is_decided_in_this_method": false}, "notes_on_the_results": {"notes": ["Spin–orbit coupling is added to the collinear state by second variation. In r²SCAN the spin moments within atomic spheres are V ±1.31, Fe ±3.34 μB. The magnetic atoms are taken to be those of V and Fe.", "The easy axis is c. Spins at right angles to it, along a, cost 0.0230 meV per magnetic atom more, so K = 0.134 MJ/m³, to within about 0.020 from the k-points and how they are summed.", "In meV per magnetic atom, the energy along a less that along c is made of −0.021 from spin–orbit coupling in second variation with smearing, +0.003 from removing the smearing and +0.041 from the dipolar fields between the atoms (without a sample's shape). Half the change in each element's spin–orbit energy is V +0.007, Fe +0.001, Rh +0.036, Pd −0.062. That splits what two elements cause together equally between them, and would add up to the first part if second order were exact.", "Orbital moments are means over a site's atoms, projected on orthogonalised (Löwdin) atomic orbitals, in second variation, and positive where parallel to the atom's spin.", "The elements' parts nearly cancel, so second variation may be far off a self-consistent result.", "The dipolar part is summed over the spin density of the run without spin–orbit coupling. It leaves out each atom's field on itself, taking an atom to be all the points that lie nearest to it. With touching spheres as the atoms, it would be +0.040 meV per magnetic atom, in place of +0.041.", "In its projected form, r²SCAN sees the spin density only along the direction that is being tested, so a tilt of the spins away from that direction has no exchange field.", "The finest k-mesh has 3,456 points. The directions' energies are summed on it by tetrahedra, which have no smearing but converge more slowly with the k-mesh. The density, the spin and orbital moments and the elements' shares have a Gaussian smearing of 0.1 eV. The PAW data and the cutoff, of 561 eV, are the defaults of the DFT code.", "The remaining notes are on the crystal's structure and ground state.", "The magnetic order is undecided, since the lowest states are too close to rank with confidence.", "Against the structure on which the magnetic orders were first compared, the lowest one's relaxation shifts atoms by up to 0.11 Å."]}, "run_times": {"this_property": ["r²SCAN single point (8 atoms, 432 k-points, spin-polarised): 46 s on 4 vCPUs (Intel Xeon).", "NumPy and SciPy, dipolar sum over the spin density: 6 s on 4 vCPUs (Intel Xeon).", "r²SCAN single point with force-theorem magnetic anisotropy, continued from the converged state (8 atoms, 432 k-points, 3,456-point k-mesh for the non-self-consistent bands, spin-polarised): 6.0 min on 4 vCPUs (Intel Xeon).", "Together these used 28 vCPU-minutes."]}}